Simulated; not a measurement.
{"formula": "AuSbO3", "space_group": "C2/m", "property": "point defect", "of": {"defect": "interstitial H"}, "method": {"name": "HSE06 supercell at one k-point, with the atoms held where r²SCAN left them after a search in PBEsol, and corrected for its size", "program": "VASP 6.6.1, with our DFT code for the band gap and the permittivities, and pydefect 0.10.1 for the correction", "known_error": "Hydrogen's levels were 0.09 eV from measured ones on average in eight semiconductors; those tests had no host whose gap r²SCAN closes."}, "notes": ["Charges from +1 to −1 were calculated, in a supercell of 60 atoms whose images lie 9.5 Å apart. There, at one mean-value k-point, away from Γ, VASP relaxed 13 defect structures with PBEsol, and then, with r²SCAN, the best at each charge that the defect held. A relaxation stops, often at its first step in the second functional, once it is predicted to gain under 4 meV more in the first or 8 meV in the second, and that gain is counted. One that runs out of steps may have up to 50 meV left. The size correction (after Kumagai and Oba) uses a static permittivity of 5.7 to 7.8 by axis, from our DFT code's perturbation theory with r²SCAN. That functional gives this crystal next to no gap, so the permittivity is a rough one, from a coarse k-mesh that avoids the points of high symmetry, and with the response to a field in HSE06.", "Only its likeliest places were calculated, so a lower one may have been missed. Only the nearest neighbours are listed, so longer bonds may be left out."], "caution": "Some of these results are doubtful; see the notes after them.", "structure": {"cell": {"a": 5.394, "b": 9.218, "c": 6.471, "beta": 105.76}, "sites": [["Au", "4g", 0, 0.1813, 0], ["Sb", "4h", 0, 0.34, 0.5], ["O", "4i", 0.4458, 0, 0.6832], ["O", "8j", 0.1294, 0.1893, 0.329]], "relaxed_in": "r²SCAN", "starting_structure": "a calculated one from the Open Quantum Materials Database"}, "values": {"host_band_gap_eV": 0.52, "stable_charges": [1, 0], "further_charges_may_be_stable": true, "transition_levels": [{"charges": "+1/0", "above_valence_band_eV": null, "below_conduction_band_eV": null}]}, "ground_state": {"method": "r²SCAN", "program": "our DFT code", "energy_above_hull_meV_per_atom": 40, "magnetic_order": "none"}, "notes_on_the_results": {"notes": ["The perfect crystal gains by a distortion that a defect or a carrier set off in another calculation, so it is probably unstable at 0 K, and these numbers are for the undistorted form.", "VASP then ran HSE06 on two of the defect's structures and on the perfect cell, with the atoms held. Those are the states that were stable in r²SCAN or might become so, and the hybrid hasn't tested any other charge. The valence-band top is the perfect cell's highest level, moved by r²SCAN's step from its k-point to the true top, and the gap of 0.5 eV is HSE06's by our DFT code. Spin–orbit coupling is left out, and may narrow that gap by up to a few tenths of an eV.", "As the Fermi level rises through the gap, the defect's charge goes from +1 to 0. (+1/0) isn't settled: at a charge of 0, not every starting structure settled in the search for a distortion that traps its electron. It isn't known whether the defect can turn negative.", "Counting from the valence-band top, the study from r²SCAN's energies, in the same gap, has (+1/0) not settled.", "At a charge of +1, it has 1 O at 0.98 Å.", "These further numbers aren't settled. By HSE06's own states, at +1 and 0, (+1/0) lies 0.36 eV inside the conduction band. The energy of so spread an electron depends on the cell. At its one k-point, the perfect crystal's lowest empty level lies 0.82 eV above the conduction-band bottom, and the electron gains up to 0.14 eV by exchange with itself.", "In r²SCAN the crystal's bands meet or nearly do, so its step to the valence-band top is rough.", "The remaining notes are on the crystal's structure and ground state.", "The ground state's bands, in r²SCAN, touch or overlap only slightly, and that functional can close a real gap."]}, "run_times": {"this_property": ["Our DFT code, r²SCAN single point, 2 runs (10 atoms): 5 s (63 k-points) and 9 s (245 k-points) on 4 vCPUs.", "Our DFT code, r²SCAN single point with band energies, 5 runs (10 atoms): from 8 s (180 k-points, bands at 27 k-points) to 2.7 min (180 k-points, bands at 1,373 k-points) on 4 vCPUs, summing to 3.4 min.", "Our DFT code, HSE06 single point with band energies, 2 runs (10 atoms, 100 k-points): 52 s (bands at 4 k-points) and 2.2 min (bands at 5 k-points) on 16 vCPUs.", "Our DFT code, r²SCAN DFPT permittivity and Born charges with their ground state (10 atoms, 48 k-points): 2.4 min on 4 vCPUs (AMD EPYC 9R45).", "Our DFT code, HSE06 DFPT permittivity and Born charges with their ground state (10 atoms, 48 k-points): 12 min on 16 vCPUs (AMD EPYC).", "Our DFT code, r²SCAN DFPT Γ-point phonons with their ground state (10 atoms, 48 k-points): 20 s on 16 vCPUs (AMD EPYC).", "pydefect, finite-size charge corrections, 15 runs: 2 s each on 4 vCPUs, summing to 30 s.", "Its runs, timed or not, include those on the perfect crystal, and the semilocal search for the defect's structures."]}}